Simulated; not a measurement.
{"formula": "La4Cu3Ag", "space_group": "Pmm2", "property": "magnetic moments under pressure", "method": {"name": "r²SCAN, from cells of slightly less and more volume with the shape and atoms relaxed, at 0 K", "program": "dft", "known_error": "In our tests of r²SCAN on three strongly magnetic metals, the net moment's fall with pressure was within 12% of the measured one in two of them, but three times too small in YFe₂, and in 29 crystals whose d ln m/d ln V was 1 or more, another meta-GGA found no magnetic order in half, and typically differed by a factor of two in the rest."}, "caution": "Some of these results are doubtful; see the notes after them.", "structure": {"cell": {"a": 4.089, "b": 4.69, "c": 10.827}, "sites": [["La", "1a", 0, 0, 0], ["La", "1b", 0, 0.5, 0.2961], ["La", "1c", 0.5, 0, 0.503], ["La", "1d", 0.5, 0.5, 0.7758], ["Cu", "1a", 0, 0, 0.7029], ["Cu", "1b", 0, 0.5, 0.5807], ["Cu", "1c", 0.5, 0, 0.2141], ["Ag", "1d", 0.5, 0.5, 0.078]], "relaxed_in": "r²SCAN", "starting_structure": "a calculated one from the Alexandria database"}, "values": {"log_moment_slope_with_log_volume": null, "hydrostatic_bulk_modulus_GPa": 48.8}, "ground_state": {"method": "r²SCAN", "program": "dft", "energy_above_hull_meV_per_atom": 24, "magnetic_order": "ferromagnetic", "kind_of_order_is_decided_in_this_method": false}, "notes_on_the_results": {"notes": ["With 2% less and more volume (steps of 0.02 in ln V), and the shape and atoms relaxed, in the same magnetic order, the pressure changes by +0.99 and −0.96 GPa, which is a bulk modulus of 48.8 GPa. Each 1% of volume changes a by 0.26%, b by 0.27% and c by 0.46%.", "The integral of the spin density's size, which is 0.14 μB per atom, changes by −14.49% when squeezed and by +7.62% when stretched. Those make no single slope, as where the spin state changes. The squeezed side alone gives a d ln m/d ln V of 7.25 and the stretched side 3.81, and neither counts as a result.", "The remaining notes are on the crystal's structure and ground state.", "The magnetic order is undecided, since the lowest states are too close to rank with confidence. DFT often gives a metal weak moments that the real one lacks, so this one's may not be real."]}, "run_times": {"this_property": ["r²SCAN relaxation in a fixed cell, 8 runs (8 atoms, 432 k-points, spin-polarised): from 46 s (2 steps) to 4.3 min (3 steps) on 16 vCPUs, summing to 21 min."]}}